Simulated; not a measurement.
{"formula": "SrSiO3", "space_group": "P-1", "property": "electronic permittivity and Born charges", "method": {"name": "HSE06 perturbation theory, with the ions held, on the structure from r²SCAN", "program": "dft", "known_error": "In our tests of HSE06 on 19 crystals without moments, the electronic permittivity was typically 2% from the measured one, and at worst 35% too low."}, "notes": ["The indices and the reflectance, at normal incidence, hold well below the gap and above the vibrations, and the polarisability is by Clausius and Mossotti's relation. A single permittivity is a mean over directions, and the single index and the reflectance follow from the mean electronic permittivity. The principal indices are listed lowest first, and the birefringence is their spread.", "Tensors have x along a and y in the plane of a and b, and a Born tensor is that of the atom at its site's listed position, with a row for each direction of the field. An element's sites are numbered in the structure's order.", "The structure's stability wasn't tested in HSE06.", "The remaining notes are on the crystal's structure and ground state.", "A real form can lie above another if it is made at high pressure or temperature. DFT can also misrank two forms, as r²SCAN puts rutile above anatase, and hcp Co above bcc.", "The gap in r²SCAN is typically 20 to 30% too narrow, by our tests."], "caution": "The crystal's structure or ground state is in some doubt; see the notes after the results.", "structure": {"cell": {"a": 6.944, "b": 6.957, "c": 9.706, "alpha": 69.55, "beta": 83.26, "gamma": 75.48}, "sites": [["Sr", "2i", 0.0788, 0.4124, 0.3374], ["Sr", "2i", 0.2401, 0.2511, 0.9976], ["Sr", "2i", 0.4129, 0.7704, 0.3489], ["Si", "2i", 0.0444, 0.018, 0.7045], ["Si", "2i", 0.2692, 0.7698, 0.9787], ["Si", "2i", 0.3849, 0.6636, 0.7071], ["O", "2i", 0.032, 0.7413, 0.3943], ["O", "2i", 0.1336, 0.6035, 0.0555], ["O", "2i", 0.1364, 0.1009, 0.2611], ["O", "2i", 0.1372, 0.9938, 0.8621], ["O", "2i", 0.2342, 0.894, 0.6222], ["O", "2i", 0.2732, 0.4757, 0.7377], ["O", "2i", 0.3823, 0.8372, 0.0824], ["O", "2i", 0.4254, 0.3718, 0.4003], ["O", "2i", 0.4403, 0.6866, 0.8613]], "relaxed_in": "r²SCAN", "starting_structure": "a calculated one from the Materials Project"}, "values": {"electronic_permittivity": 2.66, "refractive_index": 1.63, "principal_refractive_indices": [1.616, 1.631, 1.645], "birefringence": 0.029, "reflectance_below_the_gap": 0.057, "electronic_polarisability_Å3_per_formula_unit": 6.02, "electronic_permittivity_tensor": [[2.64, -0.04, 0.01], [-0.04, 2.68, 0], [0.01, 0, 2.66]], "born_charges_e": [{"site": "Sr1", "mean": 2.49, "tensor": [[2.54, 0.14, 0.05], [0.16, 2.48, 0.05], [0, 0.04, 2.45]]}, {"site": "Sr2", "mean": 2.44, "tensor": [[2.53, 0.02, -0.21], [0.02, 2.52, -0.17], [-0.13, -0.1, 2.28]]}, {"site": "Sr3", "mean": 2.47, "tensor": [[2.31, -0.34, 0.16], [-0.32, 2.42, 0.06], [0.15, 0.05, 2.68]]}, {"site": "Si1", "mean": 2.98, "tensor": [[2.95, -0.19, 0.16], [-0.37, 3.06, -0.17], [0.22, -0.22, 2.94]]}, {"site": "Si2", "mean": 2.96, "tensor": [[2.91, 0.07, 0.19], [0.05, 2.91, 0.13], [0.05, 0.02, 3.06]]}, {"site": "Si3", "mean": 2.91, "tensor": [[2.74, -0.29, -0.06], [-0.2, 3.09, 0.22], [-0.1, 0.25, 2.89]]}, {"site": "O1", "mean": -1.84, "tensor": [[-1.5, 0.04, 0.04], [0.07, -2.16, 0.37], [0.04, 0.38, -1.86]]}, {"site": "O2", "mean": -1.79, "tensor": [[-1.91, -0.22, 0.21], [-0.22, -1.77, 0.16], [0.28, 0.22, -1.69]]}, {"site": "O3", "mean": -1.85, "tensor": [[-1.97, -0.2, 0.17], [-0.07, -1.97, 0.12], [0.11, 0.11, -1.62]]}, {"site": "O4", "mean": -1.78, "tensor": [[-1.54, 0.12, -0.64], [0.12, -1.65, 0.16], [-0.6, 0.17, -2.14]]}, {"site": "O5", "mean": -1.76, "tensor": [[-1.63, 0.71, 0.01], [0.74, -2.15, -0.03], [0.05, -0.01, -1.51]]}, {"site": "O6", "mean": -1.82, "tensor": [[-1.99, -0.07, 0.14], [-0.18, -1.83, 0.15], [0.11, 0.11, -1.63]]}, {"site": "O7", "mean": -1.83, "tensor": [[-1.84, -0.14, -0.3], [-0.14, -1.75, -0.21], [-0.33, -0.25, -1.9]]}, {"site": "O8", "mean": -1.83, "tensor": [[-2.05, 0.24, 0.14], [0.2, -1.58, -0.17], [0.16, -0.15, -1.84]]}, {"site": "O9", "mean": -1.76, "tensor": [[-1.54, 0.11, -0.04], [0.14, -1.62, -0.66], [-0.02, -0.62, -2.11]]}]}, "measured": ["Measured on SrSiO3 (monoclinic): refractive index 1.599 (at 589 nm, smaller of two listed indices).", "Measured on SrSiO3 (monoclinic): refractive index 1.637 (at 589 nm, larger of two listed indices)."], "ground_state": {"method": "r²SCAN", "program": "dft", "energy_above_hull_meV_per_atom": 16, "magnetic_order": "none"}, "notes_on_the_results": {"notes": ["The remaining notes are on the crystal's structure and ground state.", "The crystal lies 16 meV per atom above another structure of this formula, a measured one (COD 2006166) in space group C2/c."]}, "run_times": {"this_property": ["HSE06 single point (30 atoms, 12 k-points): 67 s on 16 vCPUs (AMD EPYC).", "HSE06 DFPT permittivity and Born charges with their ground state (30 atoms, 12 k-points): 12 min on 16 vCPUs (Intel Xeon).", "Together these used 3.5 vCPU-hours."]}}